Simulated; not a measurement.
{"formula": "V6AuAs", "space_group": "Pm-3", "property": "electric field gradients and quadrupole couplings", "method": {"name": "r²SCAN", "program": "dft", "known_error": "In our tests on 74 crystals, none a known magnet or with a U, 83 quadrupole couplings lay typically 10% from the measured ones, but small ones can be far off, and in four salts with nearly degenerate d orbitals Fe's Mössbauer splittings were mostly 1.6 to 3 times too large."}, "notes": ["The gradients are for atoms at rest. Vzz is the tensor's principal value of largest size. A coupling is the size of eQVzz/h, for the isotope's tabulated quadrupole moment Q (Stone, IAEA, INDC(NDS)-0833, 2021).", "Spin–orbit coupling is left out, which can move the gradients at and beside Au. In our tests it moved some heavy elements' by next to nothing, and Bi's in Bi₂Se₃ by over half.", "The gradients are those of the magnetic state, whose order, uneven filling of the orbitals or slight distortion can give a site a gradient or an asymmetry that the structure's symmetry forbids. Where it makes a site's atoms differ, the largest is given. An NQR line leaves out the hyperfine field of that order, which would split it.", "The remaining notes are on the crystal's structure and ground state.", "r²SCAN can give a metal moments that are too large, or that the real one lacks, and can choose the wrong order."], "caution": "Some of these results are doubtful; see the notes after them.", "structure": {"cell": {"a": 4.834}, "sites": [["V", "6f", 0.2548, 0, 0.5], ["Au", "1a", 0, 0, 0], ["As", "1b", 0.5, 0.5, 0.5]], "relaxed_in": "r²SCAN", "starting_structure": "a calculated one from the Open Quantum Materials Database"}, "values": {"sites": {"V": {"Vzz_1e21_V_per_m2": 3.07, "asymmetry": 0.58, "Vzz_axis": "at 84° to its shortest bond (to V)", "isotope": "51V", "quadrupole_coupling_size_MHz": 3.86, "highest_NQR_line_MHz": 0.798}, "Au": {"Vzz_1e21_V_per_m2": null}, "As": {"Vzz_1e21_V_per_m2": 1.69, "asymmetry": 0.0, "isotope": "75As", "quadrupole_coupling_size_MHz": 12.7, "highest_NQR_line_MHz": 6.34}}}, "ground_state": {"method": "r²SCAN", "program": "dft", "energy_above_hull_meV_per_atom": 37, "magnetic_order": "antiferromagnetic"}, "notes_on_the_results": {"notes": ["In 10²¹ V/m², Vzz comes out as +4.69 (asymmetry 0.00) at Au. That isn't given as a value, since this run lacks the harder PAW data that we use for that element.", "By Löwdin's projections, V's d orbitals hold 4.03 electrons, and dxy + dx²−y² − (dxz + dyz)/2 − dz² is +0.16, with z along the axis of Vzz. These counts move charge from anions to cations, so they compare only between sites with like neighbours, and to about 0.03 electron. A positive imbalance makes Vzz more positive, but uneven p orbitals, which aren't counted, often outweigh it.", "At As, a coarser mesh of k-points may change the gradient by up to a quarter, or by 0.04 × 10²¹ V/m² where it is small.", "The remaining notes are on the crystal's structure and ground state.", "In its magnetic order, a distortion strains the crystal by up to 0.7% and shifts atoms by up to 0.05 Å, which is averaged out in the structure that is given."]}, "run_times": {"this_property": ["r²SCAN single point with electric field gradients, 2 runs (8 atoms, spin-polarised): 2.4 min (2,000 k-points) and 3.4 min (3,456 k-points) on 16 vCPUs (AMD EPYC).", "r²SCAN single point (8 atoms, 864 k-points, spin-polarised): 67 s on 16 vCPUs (AMD EPYC).", "Together these used 1.8 vCPU-hours."]}}